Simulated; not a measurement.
{"what": "The least recoil energy that knocks O off a surface, as in sputtering and in the ion step of plasma atomic layer etching", "surface": "bare rutile GeO₂(110)", "kick": "It's given to the O atom, along the outward normal.", "series": "Other records change the material, its ending, the modifier, its coverage, the kicked atoms or the angle.", "method": "Born–Oppenheimer molecular dynamics in plane-wave PAW DFT, with r²SCAN in VASP, a cutoff of 400 eV and no dipole correction. It has Γ alone, Gaussian smearing of 0.08 eV, whose free energy it follows, and the PAW files Ge and O.", "search": "The kicked atoms are given one common velocity, and the rest start still, at 0 K. Velocity Verlet moves them on VASP's forces, with no thermostat and a time step that keeps each move under about 0.1 Å. As bonds stretch, the electrons are solved again from spin-polarised starts, and a lower state is taken. A trial near the threshold then goes back to about where that state became the lower. The energy that it still gains is added to the outward motion of the kicked atoms and their ligands. A trial ends once the leading atom has turned back, or has come clear, with whatever it carries, by 2.5 Å more than the covalent radii's sum and at least 4 Å, or by 0.8 Å less once it's over the whole slab and pulled by under 0.2 eV/Å. One that does neither in 1.6 ps or 700 steps, or that nears the slab's next image, counts as not leaving. One that is clear counts as leaving if it has energy to spare. That is its kinetic energy along the normal, less the binding that remains and the numerical drift of the total energy, of which a hot molecule, or one with atoms that weren't kicked, is charged only its rise's share. The binding comes from the slab and the fragment calculated apart, each neutral and as it stands. Kicks are tried until one that takes it off and one that doesn't lie within 6%. That assumes that a stronger kick never does less, which can fail where the atom runs into others or can take them with it. Where that seemed likely, a weaker kick was tried too.", "limits": "This is one site and one direction, and counts only the first flight. What leaves is taken to be neutral, and the electrons stay in their lowest state that was found. Their total spin is free to change, which a real flight may be too quick for, and would then cost more. There are no vibrations, which would spread the threshold, and no spin–orbit coupling, which would lower it for a heavy open-shell atom. It isn't the ion energy at which sputtering begins, since an ion passes on only part of its energy, and that has to be turned outwards.", "check_against_measurements": "Three thresholds in r²SCAN were checked against electron-beam damage. A threshold's largest part is the energy to free an atom, which was checked by 24 elements' cohesive energies, without zero-point or spin–orbit terms. In r²SCAN those are a mean of 0.36 eV (6%) off, and the differences between elements 0.51 eV (25%), of which 94% have the right sign. The three thresholds meet the marks that were set beforehand, and those differences miss theirs, of 20%. Neither check has a surface of this sort, so it's unchecked.", "slab": "Ge₄₈O₉₆, over 107 Å². The slab was cut from the bulk crystal, with 4 trilayers, of which the lowest 2 are held. Its back is bare and relaxed. Binding on this face changes with the number of layers. On the bare slab, split water is bound about 0.1 eV (7%) more weakly than with five or six. Its lattice is r²SCAN+rVV10's, from our DFT code. Its free atoms were relaxed in r²SCAN in VASP, to a largest force of 0.02 eV/Å.", "threshold_in_r²SCAN": {"eV": 7.09, "between_eV": [6.902, 7.282], "found": "as the middle of those two kicks, to within 2.7%", "the_O_leaves_just_above_it_as": "O", "ratio_to_the_frozen_removal_energy": 1.09}, "the_kicked_atoms": {"about": "In r²SCAN, before the kick. Bonds are judged by distance, up to 1.25 times the covalent radii's sum, but none is counted between a compound's cations, and only one for an H on a non-metal. Bader's charges scatter by about 0.1 e between like atoms.", "kicked_mass_Da": 16.0, "depth_of_the_O_under_the_highest_atom_Å": 0.0, "bonds_to_the_rest_Å": {"O–Ge": [1.8, 1.8]}, "Bader_charges_e": {"the_kicked_O": -1.13, "mean_of_the_atoms_that_hold_it": {"Ge": 2.37}}, "the_slab's_gap_on_these_k_points_eV": 2.21}, "frozen_removal_energy": {"about": "The energy to take the kicked atoms far away with every atom frozen, theirs and the slab's, as single points on the r²SCAN structure. The slab and the free atoms are each neutral, and each the lowest that a few starting spins led to. The other methods start from r²SCAN's electronic states, and only rVV10 has long-range dispersion. Nothing relaxes, so it's more than a desorption energy.", "eV": {"r²SCAN": 6.5, "r²SCAN+rVV10": 6.58, "PBEsol": 6.6, "RPBE": 5.72, "HSE06": 6.32}, "the_methods": "agree that it costs energy", "spread_eV": 0.88, "spread_%_of_r²SCAN's": 13.5, "moments_in_r²SCAN_μB": {"free O": 2, "the slab that is left": 0.0}}, "trials_in_r²SCAN": [{"kick_eV": 6.902, "outcome": "the O turned back", "after_fs": 141, "steps_calculated": 60, "highest_rise_Å": 2.26, "gained_by_changes_of_spin_state_eV": 0.09, "drift_of_the_total_energy_%_of_the_kick": 1.5}, {"kick_eV": 7.282, "outcome": "O leaves", "after_fs": 56, "steps_calculated": 32, "highest_rise_Å": 2.35, "kinetic_energy_along_the_normal_eV": 0.42, "binding_that_remains_eV": 0.08, "spare_eV": 0.25, "gained_by_changes_of_spin_state_eV": 0.1, "drift_of_the_total_energy_%_of_the_kick": 1.2}, {"kick_eV": 9.396, "outcome": "O leaves", "after_fs": 35, "steps_calculated": 31, "highest_rise_Å": 2.49, "kinetic_energy_along_the_normal_eV": 2.66, "binding_that_remains_eV": 0.07, "spare_eV": 2.53, "gained_by_changes_of_spin_state_eV": 0.17, "drift_of_the_total_energy_%_of_the_kick": 0.7}], "least_energy_of_a_particle_that_could_give_the_kick": {"about": "By the kinematics of one elastic head-on collision, from the r²SCAN threshold. They hold only for one direct hit from behind the atom, as by an electron that has crossed a thin foil, and aren't thresholds for a plasma's ions.", "an_ion_eV": {"He": 11.1, "Ne": 7.19, "Ar": 8.68, "Kr": 13.2, "Xe": 18.3}, "an_electron_keV": 49.3}, "tests_of_the_method": {"The frozen removal energy in r²SCAN on a shifted 2×2 mesh": {"eV": 6.82, "difference_eV": 0.32, "difference_%": 5.0}, "The frozen removal energy in r²SCAN with harder or semicore PAW files at 600 eV": {"eV": 6.53, "difference_eV": 0.03, "difference_%": 0.5}}, "structure": {"about": "In Å, with atoms counted from 0.", "cell": [[10.619, 0.0, 0.0], [3.333, 10.083, 0.0], [0.0, 0.0, 25.9]], "symbols": ["O", "O", "O", "O", "O", "O", "Ge", "Ge", "Ge", "Ge", "Ge", "Ge", "Ge", "Ge", "Ge", "Ge", "Ge", "Ge", "O", "O", "O", "O", "O", "O", "O", "O", "O", "O", "O", "O", "O", "O", "O", "O", "O", "O", "O", "O", "O", "O", "O", "O", "Ge", "Ge", "Ge", "Ge", "Ge", "Ge", "Ge", "Ge", "Ge", "Ge", "Ge", "Ge", "O", "O", "O", "O", "O", "O", "O", "O", "O", "O", "O", "O", "O", "O", "O", "O", "O", "O", "O", "O", "O", "O", "O", "O", "Ge", "Ge", "Ge", "Ge", "Ge", "Ge", "Ge", "Ge", "Ge", "Ge", "Ge", "Ge", "O", "O", "O", "O", "O", "O", "O", "O", "O", "O", "O", "O", "O", "O", "O", "O", "O", "O", "O", "O", "O", "O", "O", "O", "Ge", "Ge", "Ge", "Ge", "Ge", "Ge", "Ge", "Ge", "Ge", "Ge", "Ge", "Ge", "O", "O", "O", "O", "O", "O", "O", "O", "O", "O", "O", "O", "O", "O", "O", "O", "O", "O"], "positions": [[8.796, 2.521, 2.0], [11.122, 4.201, 2.0], [2.828, 5.882, 2.0], [5.153, 7.562, 2.0], [7.478, 9.242, 2.0], [6.471, 0.84, 2.0], [10.618, 0.0, 3.459], [2.324, 1.68, 3.459], [4.649, 3.361, 3.459], [6.975, 5.041, 3.459], [9.3, 6.722, 3.459], [11.626, 8.402, 3.459], [9.959, 3.361, 3.066], [12.284, 5.041, 3.066], [3.99, 6.722, 3.066], [6.316, 8.402, 3.066], [5.308, 0.0, 3.066], [7.634, 1.68, 3.066], [11.103, 1.776, 3.162], [2.81, 3.457, 3.162], [5.135, 5.137, 3.162], [7.46, 6.818, 3.162], [9.786, 8.498, 3.162], [8.778, 0.096, 3.162], [8.814, 4.944, 3.163], [11.14, 6.625, 3.163], [2.846, 8.305, 3.163], [5.171, 9.986, 3.163], [4.163, 1.584, 3.163], [6.489, 3.264, 3.163], [8.796, 2.52, 4.44], [11.121, 4.2, 4.44], [2.827, 5.881, 4.44], [5.153, 7.561, 4.44], [7.478, 9.242, 4.44], [6.47, 0.84, 4.44], [10.617, 0.0, 5.256], [2.323, 1.68, 5.256], [4.649, 3.361, 5.256], [6.974, 5.041, 5.256], [9.299, 6.722, 5.256], [11.625, 8.402, 5.256], [8.795, 2.52, 6.282], [11.121, 4.2, 6.282], [2.827, 5.881, 6.282], [5.152, 7.561, 6.282], [7.478, 9.242, 6.282], [6.47, 0.84, 6.282], [1.16, 0.84, 6.512], [3.486, 2.52, 6.512], [5.811, 4.201, 6.512], [8.137, 5.881, 6.512], [10.462, 7.562, 6.512], [12.788, 9.242, 6.512], [9.244, 4.349, 6.39], [11.569, 6.029, 6.39], [3.276, 7.71, 6.39], [5.601, 9.39, 6.39], [4.593, 0.988, 6.39], [6.918, 2.668, 6.39], [10.672, 2.372, 6.391], [2.378, 4.052, 6.391], [4.704, 5.733, 6.391], [7.029, 7.413, 6.391], [9.355, 9.094, 6.391], [8.347, 0.692, 6.391], [10.617, -0.001, 7.677], [2.323, 1.68, 7.677], [4.649, 3.36, 7.677], [6.974, 5.041, 7.677], [9.3, 6.721, 7.677], [11.625, 8.402, 7.677], [8.795, 2.521, 8.258], [11.121, 4.201, 8.258], [2.827, 5.882, 8.258], [5.153, 7.562, 8.258], [7.478, 9.242, 8.258], [6.47, 0.84, 8.258], [10.618, 0.0, 9.665], [2.324, 1.68, 9.665], [4.649, 3.361, 9.665], [6.975, 5.041, 9.665], [9.3, 6.722, 9.665], [11.625, 8.402, 9.665], [9.959, 3.361, 9.433], [12.284, 5.041, 9.433], [3.99, 6.722, 9.433], [6.316, 8.402, 9.433], [5.308, 0.0, 9.433], [7.633, 1.68, 9.433], [11.066, 1.828, 9.556], [2.773, 3.508, 9.556], [5.098, 5.189, 9.556], [7.424, 6.869, 9.556], [9.749, 8.549, 9.556], [8.741, 0.147, 9.556], [8.851, 4.894, 9.557], [11.176, 6.574, 9.557], [2.882, 8.255, 9.557], [5.208, 9.935, 9.557], [4.2, 1.533, 9.557], [6.525, 3.214, 9.557], [8.796, 2.52, 10.694], [11.121, 4.201, 10.694], [2.828, 5.881, 10.694], [5.153, 7.562, 10.694], [7.479, 9.242, 10.694], [6.471, 0.84, 10.694], [10.617, 0.0, 11.526], [2.323, 1.681, 11.526], [4.649, 3.361, 11.527], [6.974, 5.042, 11.526], [9.3, 6.722, 11.527], [11.625, 8.403, 11.527], [8.796, 2.521, 12.504], [11.121, 4.201, 12.504], [2.828, 5.882, 12.504], [5.153, 7.562, 12.504], [7.478, 9.243, 12.504], [6.471, 0.841, 12.504], [1.161, 0.841, 12.901], [3.486, 2.521, 12.901], [5.812, 4.202, 12.901], [8.137, 5.882, 12.901], [10.463, 7.562, 12.901], [12.788, 9.243, 12.901], [9.28, 4.3, 12.8], [11.606, 5.98, 12.8], [3.312, 7.661, 12.8], [5.637, 9.341, 12.8], [4.63, 0.939, 12.8], [6.955, 2.619, 12.8], [10.637, 2.423, 12.801], [2.343, 4.103, 12.801], [4.668, 5.784, 12.801], [6.994, 7.464, 12.801], [9.319, 9.145, 12.801], [8.311, 0.742, 12.801], [10.618, 0.0, 13.988], [2.324, 1.681, 13.988], [4.649, 3.361, 13.988], [6.975, 5.042, 13.988], [9.3, 6.722, 13.988], [11.625, 8.402, 13.989]], "held_atoms": [0, 1, 2, 3, 4, 5, 6, 7, 8, 9, 10, 11, 12, 13, 14, 15, 16, 17, 18, 19, 20, 21, 22, 23, 24, 25, 26, 27, 28, 29, 30, 31, 32, 33, 34, 35, 36, 37, 38, 39, 40, 41, 42, 43, 44, 45, 46, 47, 48, 49, 50, 51, 52, 53, 54, 55, 56, 57, 58, 59, 60, 61, 62, 63, 64, 65, 66, 67, 68, 69, 70, 71], "kicked_atoms": [138], "direction_of_the_kick": [0, 0, 1], "moves_of_over_0.2_Å_by_the_end_of_the_trial_at_7.282_eV": {"O 138": [0.0, 0.0, 2.35]}}, "run_times": ["r²SCAN relaxation in VASP (144 atoms): 598 s on 32 vCPUs (AMD EPYC).", "single point in VASP (r²SCAN), 8 runs (143 to 144 atoms): 184 to 637 s each on 32 vCPUs (AMD EPYC, Intel Xeon).", "single points of a free atom or molecule in VASP, in several spin states (r²SCAN), 2 runs (1 atoms): 37 to 46 s each on 16 vCPUs (AMD EPYC).", "a leg of a r²SCAN trajectory in VASP, 5 runs (144 atoms): 719 to 4,593 s each on 32 vCPUs (AMD EPYC, Intel Xeon).", "single points in VASP (r²SCAN, r²SCAN+rVV10, PBEsol, RPBE), 2 runs (143 to 144 atoms): 184 to 222 s each on 32 vCPUs (AMD EPYC).", "single points of a free atom or molecule in VASP, in several spin states (r²SCAN, r²SCAN+rVV10, PBEsol, RPBE) (1 atoms): 45 s on 16 vCPUs (AMD EPYC).", "r²SCAN single point in VASP, with Bader's charges by critic2 (144 atoms): 144 s on 32 vCPUs (Intel Xeon).", "single points in VASP (r²SCAN, HSE06), 2 runs (143 to 144 atoms): 735 to 817 s each on 32 vCPUs (AMD EPYC, Intel Xeon).", "single points of a free atom or molecule in VASP, in several spin states (r²SCAN, HSE06) (1 atoms): 55 s on 16 vCPUs (AMD EPYC)."]}